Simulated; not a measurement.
{"formula": "CdTe", "space_group": "F-43m", "property": "a dopant's or impurity's charge states, levels and formation energy", "of": {"defect": "interstitial B"}, "series": ["Guests between the atoms in CdTe (F-43m)", "B between the atoms in different crystals"], "results": {"r²SCAN+rVV10": {"method": {"name": "r²SCAN+rVV10 supercell at one k-point, searched from several starting structures in PBEsol, corrected for its size, and set against HSE06's band edges, with the energies of the states that are stable or nearly so from a larger supercell of 128 atoms at four k-points", "program": "VASP 6.6.1 for the supercells and the alignment of the band edges, and our DFT code for the host's permittivities, gap in HSE06 and competing phases, with our own scripts for the search, the relaxations and the size correction", "known_error": "As it's run here, against 10 measured levels of interstitials (all in Si or Ge), this method was 0.08 eV off on average, or 7% of the gap (18% at worst), where guessing mid-gap is 27% off. Any that it didn't find in the gap (2) count as at its edge. That passed our mark. The tests of the method as it's run here weren't blind: the calculation, and our rules for which values count, were refined after results on those cases had been seen, though nothing was fitted to them. Formation energies were checked only for 8 interstitial 3d metals in Si, and were 0.43 eV (16%) from measured ones on average, and mostly too low.", "formation_energies": "They are VASP's, all lowered by 0.02 eV, which is our DFT code's difference from it on single points at a charge of +1, each with its own elements. That is because VASP's PAW files here are lighter."}, "values": {"host_band_gap_in_HSE06_eV": 1.57, "stable_charges": [3, 1, 0, -1], "transition_levels": [{"charges": "+3/+1", "above_valence_band_eV": 0.35, "below_conduction_band_eV": 1.22}, {"charges": "+1/0", "above_valence_band_eV": 1.52, "below_conduction_band_eV": 0.05}, {"charges": "0/-1", "above_valence_band_eV": 1.54, "below_conduction_band_eV": 0.03}], "formation_energy_with_fermi_level_at_valence_band_top_eV": {"+3": 2.13, "+2": 2.77, "+1": 2.85, "0": 4.37, "-1": 5.91}, "formation_energy_with_fermi_level_in_mid_gap_eV": 3.63, "growth_for_these_energies": {"favours_the_defect": "most", "chemical_potentials_from_elements_at_0_K_eV": {"B": 0.0}, "in_equilibrium_with": ["elemental B"]}, "unpaired_electrons": {"+3": 0, "+1": 0, "0": 1, "-1": 0}, "capture_of_a_carrier": {"check_of_the_relaxation_energy": {"method": "r²SCAN+rVV10 in VASP, on its own structures, corrected for each cell's size", "in_the_first_supercell_at_one_k_point_eV": 0.45, "in_128_atoms_with_four_k_points_eV": 0.47}, "charge_before": 3, "captures": "electron", "zero_phonon_line_eV": 0.94, "relaxation_energy_eV": 0.45, "mean_phonon_energy_meV": null, "huang_rhys_factor": null, "classical_barrier_to_nonradiative_capture_eV": null, "emission_peak_if_radiative_eV": 0.49, "emission_width_at_300_K_eV": null}}, "bader_charges": {"method": "Bader's partition of r²SCAN+rVV10's density in our DFT code, on VASP's structures and spins, in units of e. They are usually much smaller than formal charges.", "by_the_cell's_charge": {"+3": {"guest": 0.06, "nearest_neighbours": [{"element": "Te", "count": 3, "mean_charge": -0.35, "in_the_perfect_crystal": -0.61}]}, "+1": {"guest": -0.02, "nearest_neighbours": [{"element": "Cd", "count": 1, "mean_charge": 0.4, "in_the_perfect_crystal": 0.61}, {"element": "Te", "count": 3, "mean_charge": -0.41, "in_the_perfect_crystal": -0.61}]}, "0": {"guest": -0.21, "nearest_neighbours": [{"element": "Cd", "count": 2, "mean_charge": 0.54, "in_the_perfect_crystal": 0.61}, {"element": "Te", "count": 1, "mean_charge": -0.33, "in_the_perfect_crystal": -0.61}]}, "−1": {"guest": -0.21, "nearest_neighbours": [{"element": "Cd", "count": 2, "mean_charge": 0.44, "in_the_perfect_crystal": 0.61}, {"element": "Te", "count": 1, "mean_charge": -0.47, "in_the_perfect_crystal": -0.61}]}}}, "second_code": {"method": "Our DFT code repeated the stable states in r²SCAN+rVV10 as single points on VASP's structures and spins, with its own PAW files and its own energies of the elements. It then searched each for a lower electronic state, with the spin free and the atoms held. The structures, the band edges, any change in a larger supercell and any hydrogen-like estimate are taken from the first calculation, so those aren't checked.", "levels_above_valence_band": {"(+3/+1)": {"VASP_eV": 0.35, "dft_eV": 0.39, "difference_as_percent_of_the_gap": 2.1}, "(+1/0)": {"VASP_eV": 1.52, "dft_eV": 1.52, "difference_as_percent_of_the_gap": 0.1}, "(0/−1)": {"VASP_eV": 1.54, "dft_eV": 1.54, "difference_as_percent_of_the_gap": 0.1}}, "formation_energy_from_the_elements_in_mid_gap": {"VASP_eV": 3.65, "dft_eV": 3.63, "difference_as_percent": -0.6}, "search_by_charge": {"+3": "It found no state more than 0.05 eV lower.", "+1": "It found no state more than 0.05 eV lower.", "0": "It found no state more than 0.05 eV lower.", "−1": "It found no state more than 0.05 eV lower."}}, "g0w0": {"method": "Our DFT code ran G₀W₀ from r²SCAN, without spin–orbit coupling, on the host's own cell, with a k-mesh of 4×4×4, and on the defect's closed shells, with the supercell's 54 sites and one k-point. A closed shell's quasiparticle gives the level with the atoms held, and our own code corrects that for the cell's size, taking its charge as a point. VASP's energy of the relaxation that follows is added where an electron leaves, and subtracted where one arrives. A level that takes several electrons at once is the mean of its steps. These levels weren't converged in the cell's size or checked against measurements, and a d or f level can depend strongly on the functional from which G₀W₀ starts.", "host's_gap_eV": 1.75, "levels": {"(+3/+1)": {"r²SCAN+rVV10's_level_as_percent_of_HSE06's_gap": 23, "G₀W₀'s_level_above_its_valence_band_eV": 0.5, "as_percent_of_its_gap": 28, "steps": [{"from_charge": 3, "to_charge": 2, "G₀W₀'s_level_with_the_atoms_held_eV": 1.47, "r²SCAN+rVV10's_relaxation_energy_eV": 0.45, "change_in_a_larger_supercell_eV": -0.03}, {"from_charge": 1, "to_charge": 2, "G₀W₀'s_level_with_the_atoms_held_eV": -0.19, "r²SCAN+rVV10's_relaxation_energy_eV": 0.18, "change_in_a_larger_supercell_eV": 0.01}]}, "(+1/0)": {"r²SCAN+rVV10's_level_as_percent_of_HSE06's_gap": 97, "G₀W₀'s_level_above_its_valence_band_eV": 1.74, "as_percent_of_its_gap": 99, "steps": [{"from_charge": 1, "to_charge": 0, "G₀W₀'s_level_with_the_atoms_held_eV": 2.29, "r²SCAN+rVV10's_relaxation_energy_eV": 0.55, "change_in_a_larger_supercell_eV": -0.01}]}, "(0/−1)": {"r²SCAN+rVV10's_level_as_percent_of_HSE06's_gap": 98, "G₀W₀'s_level_above_its_valence_band_eV": 1.71, "as_percent_of_its_gap": 97, "steps": [{"from_charge": -1, "to_charge": 0, "G₀W₀'s_level_with_the_atoms_held_eV": 1.4, "r²SCAN+rVV10's_relaxation_energy_eV": 0.3, "change_in_a_larger_supercell_eV": 0.01}]}}}}, "HSE06": {"method": {"name": "HSE06 supercell at one k-point, with the atoms relaxed from where r²SCAN+rVV10 left them after a search in PBEsol, and corrected for its size, with r²SCAN+rVV10's changes of energy in a larger supercell of 128 atoms at four k-points", "program": "Our DFT code, after the semilocal runs in VASP 6.6.1, with our own scripts for the search, the relaxations and the size correction", "known_error": "As it's run here, against 9 measured levels of interstitials (all in Si or Ge), this method was 0.13 eV off on average, or 12% of the gap (28% at worst), where guessing mid-gap is 26% off. Any that it didn't find in the gap (2) count as at its edge. That missed our pass mark, since it lacked over a fifth of the levels. It gave no value for 1 more. The tests of the method as it's run here weren't blind: the calculation, and our rules for which values count, were refined after results on those cases had been seen, though nothing was fitted to them."}, "values": {"host_band_gap_eV": 1.57, "stable_charges": [3, 1, 0], "transition_levels": [{"charges": "+3/+1", "above_valence_band_eV": 0.43, "below_conduction_band_eV": 1.15}, {"charges": "+1/0", "rests_on": "a hydrogen-like model with r²SCAN's band mass", "above_valence_band_eV": 1.56, "below_conduction_band_eV": 0.01, "kind": "shallow donor"}]}}, "DD-RSH-CAM": {"method": {"name": "DD-RSH-CAM supercell at one k-point, with the atoms relaxed from where r²SCAN+rVV10 left them after a search in PBEsol, and corrected for its size, with r²SCAN+rVV10's changes of energy in a larger supercell of 128 atoms at four k-points", "program": "Our DFT code, after the semilocal runs in VASP 6.6.1, with our own scripts for the search, the relaxations and the size correction", "known_error": "As it's run here, against 9 measured levels of interstitials (all in Si or Ge), this method was 0.23 eV off on average, or 20% of the gap (54% at worst), and mostly too high, where guessing mid-gap is 26% off. Any that it didn't find in the gap (2) count as at its edge. That missed our pass mark, since it lacked over a fifth of the levels. It gave no value for 1 more. The tests of the method as it's run here weren't blind: the calculation, and our rules for which values count, were refined after results on those cases had been seen, though nothing was fitted to them."}, "values": {"host_band_gap_eV": 1.96, "stable_charges": [3, 1, -1], "further_charges_may_be_stable": true, "transition_levels": [{"charges": "+3/+1", "above_valence_band_eV": 0.59, "below_conduction_band_eV": 1.38}, {"charges": "+1/-1", "above_valence_band_eV": 1.84, "below_conduction_band_eV": 0.12}]}}}, "agreement": "The functionals r²SCAN+rVV10, HSE06 and DD-RSH-CAM agree that this defect can turn positive (a donor level), but not on whether it can also turn negative (an acceptor level): in r²SCAN+rVV10 it is stable at a charge of +3, +1, 0 and −1; in HSE06 at +3, +1 and 0; in DD-RSH-CAM at +3, +1 and −1. A level counts here however deep it is, and needn't dope the crystal. Further charges may be stable in DD-RSH-CAM. Of the levels that can be compared, (+3/+1) differs most: r²SCAN+rVV10, HSE06 and DD-RSH-CAM put it 22%, 27% and 30% of the way up their gaps, and differ by 8% of the gap. These results aren't independent: the hybrids start from r²SCAN+rVV10's structures and spins, or from each other's, and try no other charge, and r²SCAN+rVV10 takes HSE06's band edges.", "formation_energy_from_the_elements_in_mid_gap": {"about": "The guest comes from its element at 0 K, and any atom that it replaces returns to its own, so no compound limits their chemical potentials. The Fermi level is in the middle of HSE06's gap, and each method has its own lowest charge there. The elements have r²SCAN's structures and magnetic orders in each method, but for weak moments and moves worth under 0.05 eV, and any change that r²SCAN found in a larger supercell is added in each. Unless it's noted otherwise, the r²SCAN and rev-vdW-DF2 values are VASP's, shifted by our DFT code's difference from it on single points in r²SCAN. The HSE06 value comes from the same code and supercells as its levels, with no dispersion forces. The rev-vdW-DF2 value comes from single points in VASP on r²SCAN's structures and spins, at each charge within 0.5 eV of the lowest in r²SCAN. HSE06's and rev-vdW-DF2's formation energies haven't been checked against measurements.", "r²SCAN+rVV10": {"program": "VASP, shifted towards our DFT code", "charge": 1, "energy_eV": 3.63}, "HSE06": {"program": "our DFT code", "charge": 1, "energy_eV": 3.73, "by_charge_with_fermi_level_at_valence_band_top_eV": {"+3": 2.1, "+1": 2.95}}, "rev-vdW-DF2": {"program": "VASP, shifted towards our DFT code", "charge": 1, "energy_eV": 3.29}, "agreement": {"on_the_sign": "they agree", "spread_eV": 0.44, "spread_as_percent_of_the_mean_size": 12}}, "explaining_quantities": {"about": "These are for the first supercell, and the charges that came out stable, except those whose energy is only an estimate. Each functional relaxes from the last one's structure, and stops once it's predicted to gain under 8 meV more (16 in r²SCAN, after its first step), so distances may be a few hundredths of an Å off its own minimum, or still the last one's. One k-point can split bonds that should be equal, by as much as 6% for a soft centre in a narrow gap, and so a splitting of that size doesn't show a real distortion. A guest's move off its site may be false too. Orbitals are Kohn–Sham ones at the supercell's one k-point, which misses the band edges, and count from that functional's own valence-band top with no correction for the cell's charge, so they aren't transition levels. The nearest atoms needn't all be bonded.", "host_band_edges_on_r²SCAN+rVV10's_structure_with_the_mean_potentials_aligned": {"r²SCAN+rVV10": {"valence_band_top_eV": 0.0, "conduction_band_bottom_eV": 1.18}, "HSE06": {"valence_band_top_eV": -0.25, "conduction_band_bottom_eV": 1.32}}, "host_static_permittivity_in_r²SCAN_principal_values": [10.4, 10.4, 10.4], "r²SCAN+rVV10": {"moments_and_shares": "within VASP's atomic spheres", "by_charge": {"+3": {"nearest_atoms_Å": {"Te": [2.2, 2.2, 2.2], "Cd": [3.25]}, "largest_move_of_a_host_atom_Å": 0.5, "the_cell's_moment_μB": 0, "highest_filled_orbital": {"eV": -0.16, "percent_on_the_guest": 1}, "lowest_empty_orbital": {"eV": 1.53, "percent_on_the_guest": 38}}, "+1": {"nearest_atoms_Å": {"Cd": [2.14], "Te": [2.29, 2.33, 2.33]}, "largest_move_of_a_host_atom_Å": 1.74, "the_cell's_moment_μB": 0, "highest_filled_orbital": {"eV": 0.08, "percent_on_the_guest": 9}, "lowest_empty_orbital": {"eV": 1.88, "percent_on_the_guest": 7}}, "0": {"nearest_atoms_Å": {"Te": [2.07], "Cd": [2.22, 2.28, 3.82]}, "largest_move_of_a_host_atom_Å": 1.47, "the_cell's_moment_μB": 1, "moment_on_the_guest_μB": 0.14, "highest_filled_orbital": {"eV": 0.65, "percent_on_the_guest": 20}, "lowest_empty_orbital": {"eV": 1.29, "percent_on_the_guest": 16}}, "-1": {"nearest_atoms_Å": {"Te": [2.14], "Cd": [2.19, 2.2, 3.6]}, "largest_move_of_a_host_atom_Å": 1.71, "the_cell's_moment_μB": 0, "highest_filled_orbital": {"eV": 1.06, "percent_on_the_guest": 16}, "lowest_empty_orbital": {"eV": 2.19, "percent_on_the_guest": 1}}}}, "HSE06": {"moments_and_shares": "Hirshfeld's and Voronoi's, in our DFT code", "by_charge": {"+3": {"nearest_atoms_Å": {"Te": [2.18, 2.19, 2.19], "Cd": [3.26]}, "largest_move_of_a_host_atom_Å": 0.5, "the_cell's_moment_μB": 0, "highest_filled_orbital": {"eV": -0.19, "percent_on_the_guest": 1}, "lowest_empty_orbital": {"eV": 2.0, "percent_on_the_guest": 34}}, "+1": {"nearest_atoms_Å": {"Cd": [2.14], "Te": [2.29, 2.32, 2.32]}, "largest_move_of_a_host_atom_Å": 1.75, "the_cell's_moment_μB": 0, "highest_filled_orbital": {"eV": 0.05, "percent_on_the_guest": 10}, "lowest_empty_orbital": {"eV": 2.35, "percent_on_the_guest": 4}}}}, "DD-RSH-CAM": {"moments_and_shares": "Hirshfeld's and Voronoi's, in our DFT code", "by_charge": {"+3": {"nearest_atoms_Å": {"Te": [2.18, 2.19, 2.19], "Cd": [3.26]}, "largest_move_of_a_host_atom_Å": 0.48, "the_cell's_moment_μB": 0, "highest_filled_orbital": {"eV": -0.2, "percent_on_the_guest": 1}, "lowest_empty_orbital": {"eV": 2.26, "percent_on_the_guest": 31}}, "+1": {"nearest_atoms_Å": {"Cd": [2.15], "Te": [2.28, 2.31, 2.32]}, "largest_move_of_a_host_atom_Å": 1.77, "the_cell's_moment_μB": 0, "highest_filled_orbital": {"eV": 0.09, "percent_on_the_guest": 12}, "lowest_empty_orbital": {"eV": 2.72, "percent_on_the_guest": 5}}, "-1": {"nearest_atoms_Å": {"Te": [2.14], "Cd": [2.21, 2.21, 3.6]}, "largest_move_of_a_host_atom_Å": 1.72, "the_cell's_moment_μB": 0, "highest_filled_orbital": {"eV": 1.19, "percent_on_the_guest": 20}, "lowest_empty_orbital": {"eV": 3.02, "percent_on_the_guest": 1}}}}}, "structure": {"host": {"relaxed_in": "r²SCAN+rVV10", "relaxed_by": "our DFT code", "cell": {"a": 6.517}, "sites": [["Cd", "4a", 0, 0, 0], ["Te", "4c", 0.25, 0.25, 0.25]], "starting_structure": "a measured one from the Crystallography Open Database"}, "defect_in_r²SCAN+rVV10": {"supercell_vectors_Å": [[9.775, 0.0, -9.775], [0.0, 9.775, -9.775], [9.775, 9.775, 0.0]], "the_16_nearest_atoms_from_the_guest_by_charge_Å": {"+3": [["Te", 0.95, 1.74, -0.95], ["Te", 0.93, -0.95, 1.75], ["Te", -1.76, -0.94, -0.92], ["Cd", -0.47, 0.49, -3.18], ["Cd", 3.19, 0.48, 0.47], ["Cd", -0.52, -3.18, 0.51], ["Te", -2.21, 2.23, 2.22], ["Cd", -0.58, 0.6, 3.78], ["Cd", -0.57, 3.78, 0.58], ["Cd", -3.78, 0.6, 0.59], ["Cd", 2.76, -2.78, -2.76], ["Te", 1.19, -4.5, -1.2], ["Te", 1.21, -1.23, -4.5], ["Te", 4.5, -1.23, -1.22], ["Te", 4.45, 2.17, 2.19], ["Te", -2.19, 2.18, -4.45]], "+1": [["Cd", -1.22, -1.28, 1.21], ["Te", 1.29, -1.4, -1.28], ["Te", 1.19, 1.29, 1.52], ["Te", -1.52, 1.3, -1.19], ["Cd", 2.91, 3.03, 0.1], ["Cd", 2.99, 0.08, -2.97], ["Cd", -0.11, 3.03, -2.92], ["Cd", -0.25, -3.27, -2.93], ["Cd", 2.94, -3.27, 0.27], ["Cd", -3.4, -0.14, -2.9], ["Cd", 2.9, -0.16, 3.41], ["Cd", -3.39, 3.03, 0.31], ["Cd", -0.3, 3.04, 3.41], ["Te", -2.8, -2.58, 2.81], ["Te", 1.44, 1.58, -4.74], ["Te", 4.76, 1.57, -1.42]], "0": [["Te", 0.43, 1.99, 0.39], ["Cd", -1.43, -0.9, -1.43], ["Cd", 1.4, -1.12, 1.4], ["Cd", -1.93, 2.66, 1.94], ["Cd", 1.98, 2.68, -1.97], ["Te", -3.21, -2.56, 0.03], ["Te", 0.04, -2.55, -3.22], ["Te", 3.27, -2.64, -0.06], ["Te", -0.05, -2.65, 3.27], ["Te", 3.14, 0.53, 3.13], ["Te", -3.18, 0.57, -3.19], ["Te", -3.26, 0.6, 3.26], ["Te", 3.29, 0.61, -3.29], ["Cd", -1.69, -4.27, 1.65], ["Cd", 1.65, -4.26, -1.69], ["Te", -3.36, 3.97, -0.05]], "-1": [["Te", 0.5, 2.03, 0.46], ["Cd", -1.46, -0.7, -1.48], ["Cd", 1.25, -1.3, 1.25], ["Cd", -1.96, 2.47, 1.74], ["Cd", 1.78, 2.49, -1.99], ["Te", -3.2, -2.59, -0.09], ["Te", -0.07, -2.59, -3.22], ["Te", 3.23, -2.81, -0.11], ["Te", -0.1, -2.82, 3.22], ["Te", 3.03, 0.35, 3.02], ["Te", -3.32, 0.49, 3.17], ["Te", 3.21, 0.49, -3.35], ["Te", -3.32, 0.46, -3.34], ["Cd", -1.77, -4.35, 1.56], ["Cd", 1.58, -4.34, -1.78], ["Te", -3.47, 3.82, -0.16]]}}}, "notes": {"on all the methods": ["Charges from +3 to −1 were calculated, in a supercell of 54 atoms whose images lie 13.8 Å apart. There, at one mean-value k-point, away from Γ, VASP relaxed 172 defect structures with PBEsol, and then, with r²SCAN+rVV10, the best at each charge that the defect held. A relaxation stops, often at its first step in the second functional, once it is predicted to gain under 4 meV more in the first or 8 meV in the second (16 after its first step), and that gain is counted. One that runs out of steps may have up to 50 meV left. The size correction (after Kumagai and Oba) uses a static permittivity of 10.4. Of the structures in PBEsol, 120 began from random places, at charges of +3, +2, +1, 0 and −1, and 20 of these came to no usable end. An earlier best structure at each such charge was also relaxed further in PBEsol, towards a tolerance of 0.2 meV. Where PBEsol left other forms near the best there, the lowest few were relaxed in r²SCAN+rVV10 too. Last, ten in PBEsol began from the best structure of a nearby charge. That stage found no clearly lower state that is counted. Since the first supercell's size can decide between close structures, three more of them, at charges of 0 and −1, were relaxed in r²SCAN+rVV10 in a larger one too. No clearly lower state came of that.", "Only its likeliest places and some random ones were calculated, so a lower one may have been missed.", "A guest that takes a host atom's site, and leaves that atom between the others, can count as this defect too, but the search often misses such forms. The values aren't compared with those of the two as separate defects, which may cost less.", "At a charge of +1 it has in effect taken one Cd's site in the first supercell, so the atom without a site is the host's.", "Only the nearest neighbours are listed, so longer bonds may be left out.", "Every value leaves out spin–orbit coupling, which in r²SCAN+rVV10 narrows the host's gap by 0.26 eV (22%).", "The host was relaxed with its symmetry kept. On a coarser k-mesh that both codes took, VASP's gap with the supercell's PAW files differs from our DFT code's in HSE06 by −0.092 eV (−5.8%), and in DD-RSH-CAM by −0.060 eV (−3.1%). The conduction-band bottom is set by our DFT code's gap, so depths below it from VASP's cells would change by as much against VASP's own.", "DD-RSH-CAM's share of exact exchange comes from the electronic permittivity in r²SCAN, and wasn't made self-consistent. Fitted to the screening in the random-phase approximation on r²SCAN's bands, its inverse range is 1.14 Å⁻¹.", "The search can still miss a lower structure. In 91 settled defects of a random sample, twelve further random starting structures at each charge that they held lowered the least energy at some Fermi level by over 0.1 eV in 11, in r²SCAN's first supercell. The median of those falls was 0.4 eV (17% of the gap), and the largest 1.9 eV. Counting unstable charges too, 27 of 424 states fell by over 0.1 eV. This record's search had one more round than was tested there, and how often that still misses a structure wasn't measured.", "To scale any error here, 0.1 eV is 6.3% of this crystal's gap in HSE06. The tests and other runs of ours that the methods' notes cite mostly used earlier builds of the programs."], "on r²SCAN+rVV10": ["Aligned by the mean electrostatic potential, HSE06's valence-band top lies 0.25 eV below r²SCAN+rVV10's, and its conduction-band bottom 0.15 eV above r²SCAN+rVV10's, whose gap is 1.18 eV with the supercell's settings. Unless it is said below, a deep level stays put while those edges move, so its depth changes by that edge's shift.", "With r²SCAN+rVV10, VASP also relaxed the states that are stable or nearly so in a larger supercell, of 128 atoms whose images lie 18.4 Å apart, and corrected them likewise. That changed their energies by 0.00 eV at +3, −0.03 eV at +2, −0.02 eV at +1, −0.02 eV at 0 and −0.02 eV at −1. In that cell they and the perfect crystal were last relaxed with four k-points in place of one, which by itself changed their energies by up to 0.02 eV. The results include those changes, while the structures and the relaxation that follows a capture are the first cell's. Any other charge takes the change of the nearest one that was repeated. Counting from the valence-band top, the first cell alone gave (+3/+1) at 0.36 eV; (+1/0) at 1.53 eV; (0/−1) at 1.53 eV.", "The level (+3/+1) takes more than one electron at once (negative U), and there the charge +2 lies 0.28 eV higher.", "At a charge of +3, it has 3 Te at 2.20 Å. At a charge of +1, it has 1 Cd at 2.14 Å and 3 Te at 2.29 to 2.33 Å, and one Cd atom has moved 1.7 Å away from it. At a charge of 0, with one unpaired electron and 69% of the atoms' spin on one Te, one B and one Cd, it has 1 Te at 2.07 Å and 2 Cd at 2.22 to 2.28 Å, and one Te atom has moved 1.5 Å away from it. At a charge of −1, it has 1 Te at 2.14 Å and 2 Cd at 2.19 Å, and one Te atom has moved 1.7 Å away from it.", "At a charge of +3 the defect can capture an electron from the conduction-band bottom, which frees 0.94 eV. The atoms then rearrange, by 27.8 amu^½ Å in mass-weighted distance, and give 0.45 eV to phonons, so the emission peaks at 0.49 eV. An atom moves by 1.5 Å or more, even to the nearest copy of the final structure. Any error in HSE06's gap passes into these energies. So this capture's relaxation probably includes a step from one well to another, which one pair of parabolas doesn't describe, and no phonon energy, Huang–Rhys factor, barrier or width is given. This capture is at the level (+3/+2), 0.63 eV above the valence-band top and 0.94 eV below the conduction-band bottom. That isn't among the levels above, since the state at a charge of +2 misses being stable by 0.28 eV where it comes nearest. In that state, with one unpaired electron and 62% of the atoms' spin on one B, one Cd and three Te, it has 1 Cd at 2.20 Å and 3 Te at 2.28 Å, and one Cd atom has moved 1.5 Å away from it. In our tests of an earlier version of this method in GaN, emission peaks were 0.15 to 0.9 eV too low, or 4 to 26% of its gap.", "The level (0/−1) lies inside r²SCAN's own conduction band, and would leave the gap if it moved with that edge to HSE06's. The level (0/−1) lies so near the conduction-band bottom that the charge −1 may not be stable. The charge 0 is stable by only 0.01 eV, which is within this method's error, so it may not be stable at all.", "The chemical potentials rest on energies at 0 K in r²SCAN+rVV10, by our DFT code, of the elements, the host and any competing phases, each relaxed within its symmetry and searched for lower magnetic states in small cells. Those phases were picked from lists of known and predicted crystals by earlier calculations and learned potentials' estimates, so one may have been missed. Unmeasured cells that seem to be only the host with a little of the guest weren't counted.", "At a charge of −1 it has in effect taken one Te's site in the first supercell, so the atom without a site is the host's."], "on HSE06": ["Our DFT code then relaxed the perfect cell and five of the defect's structures in HSE06, on the same lattice but without dispersion forces. The perfect cell's atoms hardly moved. The valence-band top is the perfect cell's highest level, moved by HSE06's step from its k-point to the true top, and the gap of 1.6 eV is HSE06's by our DFT code.", "At each structure's end our DFT code searched for a lower electronic state, with the net spin free. The atoms were held in that search, so it can miss a state that is lower only once they have moved. For the states that count it found none more than 0.03 eV lower.", "With r²SCAN+rVV10, VASP also relaxed the states that are stable or nearly so in a larger supercell, of 128 atoms whose images lie 18.4 Å apart, and corrected them likewise. That changed their energies by 0.00 eV at +3, −0.03 eV at +2, −0.02 eV at +1, −0.02 eV at 0 and −0.02 eV at −1. In that cell they and the perfect crystal were last relaxed with four k-points in place of one, which by itself changed their energies by up to 0.02 eV. HSE06 wasn't run in that cell, and its energies at those charges are given the same changes. Any other charge takes the change of the nearest one that was repeated.", "As the Fermi level rises through the gap, the defect's charge goes from +3 to +1, then 0. (+3/+1) lies 0.43 eV above the valence-band top and 1.15 eV below the conduction-band bottom. It takes more than one electron at once (negative U), and there the charge +2 lies 0.40 eV higher. (+1/0) is shallow: no deeper state of its electron was found, and a hydrogen-like model with a calculated band mass of 0.11 free-electron masses binds it by roughly 0.014 eV. No negative state was found to be stable in the gap (though the crossing (+1/−1) lies only 0.04 eV inside the conduction band).", "Counting from the valence-band top, the study from r²SCAN+rVV10's energies, in the same gap, has (+3/+1) at 0.36 eV; (+1/0) at 1.52 eV; (0/−1) at 1.54 eV.", "At a charge of +3, it has 3 Te at 2.19 Å. At a charge of +1, it has 1 Cd at 2.14 Å and 3 Te at 2.29 to 2.32 Å, and one Cd atom has moved 1.8 Å away from it.", "At a charge of −1 it can rearrange, but the best such structure that was found misses being stable by 0.09 eV where it comes nearest: it has 1 Te at 2.14 Å and 2 Cd at 2.20 Å, and one Te atom has moved 1.7 Å away from it.", "The defect's own relaxation in HSE06 gained 0.01 eV at +3, 0.02 eV at +2, 0.01 eV at +1, 0.01 eV at 0 and 0.01 eV at −1.", "The following capture's numbers are only for information, and aren't settled, since one of its two states isn't counted as stable. At a charge of +2 the defect can capture a hole from the valence-band top, which frees 0.83 eV. The atoms then rearrange, by 27.8 amu^½ Å in mass-weighted distance, and give 1.42 eV to phonons, which is more than that, so it gives off no light. Of that relaxation, 0.36 eV is the correction for the cell's size, mostly for the ions' polarisation beyond it. The motion and its forces are only those within the cell. An atom moves by 1.5 Å or more, even to the nearest copy of the final structure. Any error in HSE06's gap passes into these energies. So this capture's relaxation probably includes a step from one well to another, which one pair of parabolas doesn't describe, and no phonon energy, Huang–Rhys factor, barrier or width is given. This capture is at the level (+3/+2), 0.83 eV above the valence-band top and 0.75 eV below the conduction-band bottom. That isn't among the levels above, since the state at a charge of +2 misses being stable by 0.40 eV where it comes nearest. In that state, with one unpaired electron and 71% of the atoms' spin on one B, one Cd and four Te, it has 1 Cd at 2.20 Å and 3 Te at 2.26 Å, and one Cd atom has moved 1.5 Å away from it.", "A shallow level's depth isn't the hybrid's own, since the model takes the mass and permittivity that the study in r²SCAN used."], "on DD-RSH-CAM": ["Our DFT code then relaxed the perfect cell and five of the defect's structures in DD-RSH-CAM, on the same lattice but without dispersion forces. The perfect cell's atoms hardly moved. The valence-band top is the perfect cell's highest level, moved by DD-RSH-CAM's step from its k-point to the true top, and the gap of 2.0 eV is DD-RSH-CAM's by our DFT code. DD-RSH-CAM's share of exact exchange falls from 100% at short range to 13% at long range, which is the inverse of the crystal's electronic permittivity, and is half way between at 0.4 Å.", "At each structure's end our DFT code searched for a lower electronic state, with the net spin free. The atoms were held in that search, so it can miss a state that is lower only once they have moved. For the states that count it found none more than 0.03 eV lower.", "With r²SCAN+rVV10, VASP also relaxed the states that are stable or nearly so in a larger supercell, of 128 atoms whose images lie 18.4 Å apart, and corrected them likewise. That changed their energies by 0.00 eV at +3, −0.03 eV at +2, −0.02 eV at +1, −0.02 eV at 0 and −0.02 eV at −1. In that cell they and the perfect crystal were last relaxed with four k-points in place of one, which by itself changed their energies by up to 0.02 eV. DD-RSH-CAM wasn't run in that cell, and its energies at those charges are given the same changes. Any other charge takes the change of the nearest one that was repeated.", "As the Fermi level rises through the gap, the defect's charge goes from +3 to +1, then −1. (+3/+1) lies 0.59 eV above the valence-band top and 1.38 eV below the conduction-band bottom. It takes more than one electron at once (negative U), and there the charge +2 lies 0.38 eV higher. (+1/−1) lies 1.84 eV above the valence-band top and 0.12 eV below the conduction-band bottom. It takes more than one electron at once, but there the charge 0 lies 0.06 eV higher, so near that a negative U isn't shown.", "Counting from the valence-band top, the study from r²SCAN+rVV10's energies, in HSE06's gap of 1.6 eV, has (+3/+1) at 0.36 eV; (+1/0) at 1.52 eV; (0/−1) at 1.54 eV. That puts (+3/+1) 1.22 eV, (+1/0) 0.05 eV and (0/−1) 0.03 eV below HSE06's conduction-band bottom.", "At a charge of +3, it has 3 Te at 2.19 Å. At a charge of +1, it has 1 Cd at 2.15 Å and 3 Te at 2.28 to 2.32 Å, and one Cd atom has moved 1.8 Å away from it. At a charge of −1, it has 1 Te at 2.14 Å and 2 Cd at 2.21 Å, and one Te atom has moved 1.7 Å away from it.", "The defect's own relaxation in DD-RSH-CAM gained 0.01 eV at +3, 0.02 eV at +2, 0.01 eV at +1, 0.01 eV at 0 and 0.02 eV at −1.", "The following capture's numbers are only for information, and aren't settled, since one of its two states isn't counted as stable. At a charge of +3 the defect can capture an electron from the conduction-band bottom, which frees 0.99 eV. The atoms then rearrange, by 27.9 amu^½ Å in mass-weighted distance, and give 0.37 eV to phonons, so the emission peaks at 0.62 eV. An atom moves by 1.5 Å or more, even to the nearest copy of the final structure. Any error in DD-RSH-CAM's gap passes into these energies. So this capture's relaxation probably includes a step from one well to another, which one pair of parabolas doesn't describe, and no phonon energy, Huang–Rhys factor, barrier or width is given. This capture is at the level (+3/+2), 0.97 eV above the valence-band top and 0.99 eV below the conduction-band bottom. That isn't among the levels above, since the state at a charge of +2 misses being stable by 0.38 eV where it comes nearest. In that state, with one unpaired electron and 73% of the atoms' spin on one B, one Cd and four Te, it has 1 Cd at 2.21 Å and 3 Te at 2.26 Å, and one Cd atom has moved 1.5 Å away from it.", "At a charge of −1 it has in effect taken one Te's site in the first supercell, so the atom without a site is the host's."]}, "run_times": ["HSE06 single point, with a search for lower states, in our DFT code, 2 runs (54 to 55 atoms): 127 to 348 s each on 8 vCPUs (AMD EPYC, Intel Xeon).", "HSE06 relaxation, with a search for lower states, in our DFT code, 7 runs (54 to 55 atoms): 183 to 1,939 s each on 8 vCPUs (AMD EPYC, Intel Xeon).", "HSE06 band edges of the host in our DFT code (2 atoms): 4 s on 16 vCPUs (AMD EPYC).", "DD-RSH-CAM single point, with a search for lower states, in our DFT code, 2 runs (54 to 55 atoms): 584 to 661 s each on 8 vCPUs (Intel Xeon).", "DD-RSH-CAM relaxation, with a search for lower states, in our DFT code, 7 runs (54 to 55 atoms): 230 to 2,681 s each on 8 vCPUs (AMD EPYC, Intel Xeon).", "DD-RSH-CAM band edges of the host in our DFT code (2 atoms): 7 s on 16 vCPUs (AMD EPYC).", "HSE06 single point of a reference in our DFT code (12 atoms): 18 s on 8 vCPUs (AMD EPYC).", "r²SCAN+rVV10 single point, with a search for lower states, in our DFT code, 5 runs (54 to 55 atoms): 57 to 94 s each on 8 vCPUs (AMD EPYC).", "r²SCAN+rVV10 single point of a reference in our DFT code (12 atoms): 4 s on 8 vCPUs (AMD EPYC).", "G₀W₀ of the host in our DFT code (2 atoms): 11 s on 16 vCPUs (AMD EPYC).", "G₀W₀ of a doped supercell in our DFT code, 3 runs (55 atoms): 170 to 596 s each on 16 vCPUs (Intel Xeon)."]}